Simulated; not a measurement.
{"formula": "La2SF4", "space_group": "R-3m", "property": "relaxed structure and formation energy", "method": {"name": "r²SCAN", "program": "dft", "known_error": "On oxides and halides in our tests, it missed measured formation enthalpies by 0.07 eV per atom and volumes by 1% on average. Its competing phases and elements may have used one too. Put on one zero, their energies agreed within 0.13 meV per atom in nine of ten, but about one magnetic run in fifty ended in another state."}, "notes": ["A learned potential took the relaxation's first steps, and DFT finished it. No distortion of lower symmetry was looked for, except any that an order of spins or orbitals brings, so the crystal may be unstable against one.", "The hull is built from a list of measured and predicted phases of these elements, in the same method. Most of those were relaxed by a learned potential and then loosely by DFT, which in a few left the potential's cell as it was.", "A label such as F1 counts that element's sites, in the structure's order.", "The formation energy is relative to double hcp La, orthorhombic S₈ and F₂ molecules.", "Our list of phases has no other structure of this formula, so none was compared.", "The gap of a halide in r²SCAN is typically 25 to 35% too narrow, by our tests."], "structure": {"cell": {"a": 4.16, "c": 22.676}, "sites": [["La", "6c", 0, 0, 0.2455], ["S", "3a", 0, 0, 0], ["F", "6c", 0, 0, 0.1386], ["F", "6c", 0, 0, 0.429]], "relaxed_in": "r²SCAN", "before_relaxation": {"source": "a calculated one, made by putting other elements into a structure from the Materials Project or the Crystallography Open Database and relaxing it with the learned potential PET-OMat", "space_group": "R-3m", "cell": {"a": 4.185, "c": 22.699}, "sites": [["La", "6c", 0, 0, 0.2461], ["S", "3a", 0, 0, 0], ["F", "6c", 0, 0, 0.139], ["F", "6c", 0, 0, 0.4269]]}}, "values": {"formation_energy_eV_per_atom": -4.058, "energy_above_hull_meV_per_atom": 0, "cohesive_energy_eV_per_atom": 6.11, "band_gap_eV": 3.9, "gap_is_direct": true, "least_direct_gap_eV": 3.9, "density_g_per_cm3": 5.65, "volume_Å3_per_atom": 16.19, "magnetic_order": "none", "dimensions_of_bonding": 3, "is_polar": false, "nearest_neighbours_Å": {"La–F": 2.41, "La–S": 3.12}, "neighbours": {"La": "7 F (3 at 2.41, 1 at 2.42 and 3 at 2.66 Å) and 3 S at 3.12 Å", "S": "6 La at 3.12 Å", "F1": "4 La (1 at 2.42 and 3 at 2.66 Å)", "F2": "3 La at 2.41 Å"}, "lowest_mixture_of_other_formulas": [{"formula": "LaF3", "space_group": "P-3c1", "share_of_atoms": 0.571, "formation_energy_eV_per_atom": -4.508, "structure_is_from": "the Materials Project"}, {"formula": "LaSF", "space_group": "P4/nmm", "share_of_atoms": 0.429, "formation_energy_eV_per_atom": -3.459, "structure_is_from": "the Materials Project"}], "energy_above_that_mixture_meV_per_atom": 0}, "notes_on_the_results": {"notes": ["Through its 3 S and 7 F, La shares faces with 6 La, edges with 6 La, and corners with 3 La.", "The relaxed crystal is itself among the listed phases, one from OQMD.", "No moments survive from a start with parallel spins.", "The band gap is direct, at the zone-boundary point k = (0, 0, 1.5). Here k is in the reciprocal axes of the conventional cell."]}, "run_times": {"relaxation_and_ground_state": ["r²SCAN single point, 2 runs (7 atoms): 7 s (392 k-points) and 11 s (100 k-points, spin-polarised) on 4 vCPUs (Intel Xeon).", "r²SCAN relaxation (7 atoms, 100 k-points, 4 steps): 7 s on 4 vCPUs (AMD EPYC).", "r²SCAN single point with band energies, 3 runs (7 atoms, 100 k-points): from 5 s (bands at 7 k-points) to 8 s (bands at 68 k-points) on 4 vCPUs, summing to 19 s.", "Together these used 2.9 vCPU-minutes."]}}